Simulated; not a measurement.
{"material": "amorphous Hf₀.₆Si₀.₄O₂ on InP", "family": "amorphous insulators on silicon, germanium and other cubic channels", "design": {"channel": "InP", "host": "Hf", "guest": "Si", "share": 0.4, "nitrogen": 0}, "what": "one periodic stack of amorphous Hf₀.₆Si₀.₄O₂ and InP(001), with two interfaces", "formula": "Hf30In48O112P40Si20", "method": "A stack is periodic, with two abrupt interfaces on InP(001), and has no native oxide, interlayer, hydrogen or fixed charge. Both of the channel's faces end in In. The insulator has just enough extra anions to take the electrons of the faces' cut bonds. The insulator was melted and quenched between the faces by the learned potential PET-MAD, with every mass set to 25 u, under restraints that keep the channel whole, its back bonds free of anions, the anions apart and the film unpolarised. Then r²SCAN relaxed it for up to about eight steps at one k-point, with the channel's inner planes held, and lined up the two sides by the potentials at their atoms. The insulator's edges are medians over 6 cells of the glass alone, which PET-MAD quenched and r²SCAN relaxed. They are from PBE0 with 1/ε∞ of exact exchange, in one snapshot of PET-MAD's zero-point and 300 K vibrations. The channel's edges are HSE06's at r²SCAN's lattice, with the valence edge raised as spin–orbit coupling raises r²SCAN's. The code is our DFT code, but for the channel's lattice and spin–orbit shift and the glass's ε∞, which are VASP's.", "check_against_measurements": {"summary": "This method failed its check, against internal photoemission from one group on 12 channels and photoemission from seven groups on silicon. Between channels, a change in the insulator's conduction edge over the channel's valence edge was 0.68 eV off (root mean square), where 0.5 was allowed and predicting no change gives 0.70. A change of insulator was 0.69 eV off for electrons, against 0.64, and 0.87 for holes, against 0.92. Without silica, both were about twice as far off as predicting no change. Against internal photoemission, the conduction edges of insulators other than silica lay 0.5 eV too low on silicon, on average, and 0.5 eV too high on germanium. Barriers for holes were 0.7 eV too high on average, and Al₂O₃'s and HfO₂'s on silicon 0.9 to 2.3 eV too high. Nine of the alloy channels weren't compared, SiGe among them. The channel's gap, which the barrier for electrons subtracts, is unchecked, as are the density, the permittivity and the bonds.", "properties": {}}, "caveats": ["The potential feels no long-range field, and it sets where the ions near the interface end up, and so the interface's dipole. Melting eight pairs again in r²SCAN moved their mean barriers by up to 0.7 eV, and the standard errors leave that out.", "A stack has a gap if r²SCAN gives it over 0.3 eV at its one k-point. The others are averaged in, and the mean is unsound if they are the majority.", "By our own rule, a cell is partly crystallised if its cations' strongest Bragg peak is over half a perfect crystal's. Glassy ones have 0.15 to 0.4 of it, and some lie between.", "The hybrid's gaps of these glasses can miss those of real films by about 2 eV either way. Silica's is 9.9 eV against a measured 8.9 (Afanas'ev and Stesmans, 2000)."], "this_stack": {"electron_barrier_ev": 2.971, "hole_barrier_ev": 3.073, "r2scan_gap_at_one_k_point_ev": 1.511}, "mean_of_all_stacks": {"electron_barrier_ev": 3.292, "hole_barrier_ev": 2.752, "percent_with_a_gap": 100.0}, "partly_crystallised": false, "strongest_bragg_peak_of_the_cations": 0.167, "mean_atom_of_the_channel_faces": {"bonds_to_insulator_anions": 2.312, "bonds_to_insulator_cations": 0.125, "bonds_along_the_face": 0.0, "share_with_under_four_bonds": 0.062}, "largest_force_left_ev_angstrom": 0.089, "quench_ps": 13.8, "structure_from_learned_potential": {"lattice_angstrom": [[11.81, 0.0, 0.0], [0.0, 11.81, 0.0], [0.0, 0.0, 33.748]], "sites_fractional": [["In", 0.001, 0.9657, 0.4392], ["In", 0.2757, 0.2431, 0.4401], ["In", 0.0208, 0.5215, 0.444], ["In", 0.2526, 0.7525, 0.428], ["In", 0.4889, 0.9823, 0.433], ["In", 0.778, 0.2854, 0.446], ["In", 0.4674, 0.477, 0.4428], ["In", 0.7757, 0.7341, 0.4454], ["P", 0.1321, 0.373, 0.4004], ["P", 0.3856, 0.1241, 0.3905], ["P", 0.1245, 0.8762, 0.3864], ["P", 0.3789, 0.6182, 0.392], ["P", 0.6273, 0.3796, 0.3991], ["P", 0.8774, 0.1233, 0.4046], ["P", 0.6345, 0.8606, 0.3966], ["P", 0.8843, 0.6208, 0.394], ["In", 0.0024, 0.251, 0.3548], ["In", 0.2545, 0.006, 0.3481], ["In", 0.9959, 0.7469, 0.348], ["In", 0.2458, 0.4948, 0.351], ["In", 0.5099, 0.2573, 0.3508], ["In", 0.7495, 0.0004, 0.3536], ["In", 0.5038, 0.7495, 0.3502], ["In", 0.7485, 0.4998, 0.3518], ["P", 0.125, 0.125, 0.3062], ["P", 0.375, 0.375, 0.3062], ["P", 0.125, 0.625, 0.3062], ["P", 0.375, 0.875, 0.3062], ["P", 0.625, 0.125, 0.3062], ["P", 0.875, 0.375, 0.3062], ["P", 0.625, 0.625, 0.3062], ["P", 0.875, 0.875, 0.3062], ["In", 0.0, 0.0, 0.2625], ["In", 0.25, 0.25, 0.2625], ["In", 0.0, 0.5, 0.2625], ["In", 0.25, 0.75, 0.2625], ["In", 0.5, 0.0, 0.2625], ["In", 0.75, 0.25, 0.2625], ["In", 0.5, 0.5, 0.2625], ["In", 0.75, 0.75, 0.2625], ["P", 0.125, 0.375, 0.2187], ["P", 0.375, 0.125, 0.2187], ["P", 0.125, 0.875, 0.2187], ["P", 0.375, 0.625, 0.2187], ["P", 0.625, 0.375, 0.2187], ["P", 0.875, 0.125, 0.2187], ["P", 0.625, 0.875, 0.2187], ["P", 0.875, 0.625, 0.2187], ["In", 0.0, 0.25, 0.175], ["In", 0.25, 0.0, 0.175], ["In", 0.0, 0.75, 0.175], ["In", 0.25, 0.5, 0.175], ["In", 0.5, 0.25, 0.175], ["In", 0.75, 0.0, 0.175], ["In", 0.5, 0.75, 0.175], ["In", 0.75, 0.5, 0.175], ["P", 0.125, 0.125, 0.1312], ["P", 0.375, 0.375, 0.1312], ["P", 0.125, 0.625, 0.1312], ["P", 0.375, 0.875, 0.1312], ["P", 0.625, 0.125, 0.1312], ["P", 0.875, 0.375, 0.1312], ["P", 0.625, 0.625, 0.1312], ["P", 0.875, 0.875, 0.1312], ["In", 0.0022, 0.9977, 0.0874], ["In", 0.2355, 0.2672, 0.0904], ["In", 0.9954, 0.507, 0.085], ["In", 0.2488, 0.7519, 0.0862], ["In", 0.5038, 0.994, 0.0885], ["In", 0.7522, 0.2495, 0.0869], ["In", 0.5001, 0.4995, 0.0874], ["In", 0.7514, 0.7477, 0.0864], ["P", 0.1181, 0.3786, 0.0404], ["P", 0.374, 0.1384, 0.059], ["P", 0.1261, 0.8758, 0.0416], ["P", 0.3692, 0.6181, 0.0402], ["P", 0.6334, 0.3844, 0.0452], ["P", 0.8765, 0.1198, 0.0453], ["P", 0.6233, 0.8656, 0.0396], ["P", 0.8748, 0.6361, 0.0375], ["In", 0.997, 0.2403, 0.998], ["In", 0.2441, 0.0352, 0.0133], ["In", 0.9926, 0.7723, 0.9917], ["In", 0.2305, 0.5102, 0.9949], ["In", 0.5018, 0.2423, 0.0128], ["In", 0.7511, 0.9968, 0.9998], ["In", 0.5263, 0.706, 0.0005], ["In", 0.7658, 0.4889, 0.9962], ["O", 0.1221, 0.0736, 0.6578], ["O", 0.2219, 0.2517, 0.6745], ["O", 0.4352, 0.541, 0.5822], ["O", 0.6129, 0.2336, 0.6434], ["Hf", 0.8221, 0.1616, 0.8391], ["Hf", 0.1667, 0.5875, 0.8335], ["O", 0.4003, 0.0214, 0.9853], ["O", 0.8151, 0.1148, 0.6656], ["Hf", 0.6883, 0.1719, 0.9359], ["O", 0.0028, 0.4975, 0.6581], ["O", 0.6632, 0.7998, 0.4892], ["O", 0.3917, 0.3191, 0.9738], ["O", 0.9934, 0.6469, 0.8214], ["O", 0.786, 0.5001, 0.93], ["O", 0.334, 0.8986, 0.4556], ["O", 0.306, 0.955, 0.5291], ["O", 0.1584, 0.8562, 0.7486], ["O", 0.9053, 0.5146, 0.7314], ["O", 0.26, 0.9883, 0.8403], ["O", 0.6344, 0.5185, 0.5519], ["O", 0.1412, 0.1375, 0.979], ["O", 0.0558, 0.6661, 0.735], ["Si", 0.4823, 0.2581, 0.6263], ["Hf", 0.1521, 0.1736, 0.9189], ["Hf", 0.624, 0.4138, 0.6823], ["O", 0.6185, 0.7795, 0.8172], ["Si", 0.3119, 0.3484, 0.69], ["O", 0.9509, 0.5995, 0.5003], ["Hf", 0.7007, 0.6789, 0.6334], ["O", 0.5457, 0.7251, 0.6495], ["O", 0.9235, 0.9382, 0.9747], ["Hf", 0.9133, 0.6472, 0.7682], ["O", 0.0511, 0.039, 0.911], ["O", 0.4162, 0.6899, 0.9202], ["O", 0.2383, 0.555, 0.9321], ["O", 0.4443, 0.4743, 0.9142], ["Si", 0.7251, 0.1545, 0.6309], ["O", 0.5021, 0.6766, 0.756], ["O", 0.619, 0.2903, 0.7203], ["O", 0.6154, 0.589, 0.9686], ["O", 0.6778, 0.0332, 0.6152], ["O", 0.2068, 0.5275, 0.6066], ["O", 0.576, 0.0524, 0.6942], ["Hf", 0.4333, 0.676, 0.6934], ["O", 0.6909, 0.9863, 0.9388], ["Si", 0.0857, 0.8312, 0.6027], ["O", 0.7741, 0.9649, 0.5468], ["O", 0.4962, 0.5203, 0.7043], ["O", 0.3366, 0.65, 0.6429], ["O", 0.8605, 0.2925, 0.8739], ["O", 0.4991, 0.8388, 0.7085], ["O", 0.6517, 0.1549, 0.9929], ["O", 0.9927, 0.7353, 0.9289], ["Hf", 0.6283, 0.1389, 0.7406], ["O", 0.0223, 0.5173, 0.9106], ["O", 0.3099, 0.2855, 0.8105], ["Hf", 0.7115, 0.921, 0.8834], ["O", 0.8226, 0.629, 0.6683], ["O", 0.2218, 0.6676, 0.7872], ["O", 0.427, 0.9271, 0.6218], ["Hf", 0.566, 0.9168, 0.6601], ["O", 0.5627, 0.0327, 0.4849], ["O", 0.1024, 0.7365, 0.6369], ["O", 0.3153, 0.1233, 0.9208], ["O", 0.3973, 0.1555, 0.6199], ["O", 0.8779, 0.9145, 0.8995], ["O", 0.4306, 0.3395, 0.662], ["Si", 0.2474, 0.9722, 0.4856], ["Hf", 0.8381, 0.967, 0.7747], ["O", 0.0312, 0.8956, 0.8347], ["O", 0.8091, 0.4075, 0.6649], ["Hf", 0.6225, 0.5052, 0.9159], ["O", 0.9706, 0.9051, 0.611], ["O", 0.2971, 0.9909, 0.6932], ["O", 0.105, 0.6323, 0.9767], ["O", 0.2253, 0.1009, 0.473], ["Hf", 0.9077, 0.3624, 0.6154], ["Hf", 0.1103, 0.0429, 0.8215], ["O", 0.6968, 0.197, 0.8032], ["O", 0.5131, 0.339, 0.5887], ["O", 0.6209, 0.5075, 0.6274], ["Si", 0.3518, 0.5729, 0.9045], ["O", 0.4932, 0.2814, 0.8619], ["Si", 0.897, 0.1166, 0.7042], ["Hf", 0.0337, 0.745, 0.5021], ["Hf", 0.9708, 0.7753, 0.8675], ["O", 0.7251, 0.3346, 0.5006], ["O", 0.0512, 0.2958, 0.9371], ["O", 0.1234, 0.9065, 0.4843], ["O", 0.262, 0.6904, 0.7094], ["O", 0.696, 0.5067, 0.7225], ["O", 0.9078, 0.401, 0.4667], ["O", 0.1381, 0.665, 0.4638], ["O", 0.7558, 0.7484, 0.5839], ["Hf", 0.3616, 0.8554, 0.5705], ["O", 0.4885, 0.4119, 0.7845], ["O", 0.2075, 0.9106, 0.6043], ["O", 0.6358, 0.5865, 0.8644], ["Si", 0.0923, 0.6268, 0.9266], ["Hf", 0.1602, 0.5895, 0.6598], ["O", 0.4147, 0.9152, 0.9213], ["O", 0.8607, 0.1238, 0.9383], ["O", 0.4862, 0.184, 0.779], ["Si", 0.6968, 0.6787, 0.8352], ["Si", 0.5521, 0.4712, 0.5865], ["O", 0.521, 0.8182, 0.549], ["O", 0.4862, 0.0086, 0.8484], ["O", 0.6157, 0.333, 0.9276], ["Hf", 0.5933, 0.6576, 0.5174], ["O", 0.9158, 0.8297, 0.4688], ["O", 0.7798, 0.9814, 0.8306], ["Si", 0.0946, 0.2092, 0.662], ["O", 0.8841, 0.4452, 0.5675], ["Hf", 0.1443, 0.9967, 0.7204], ["O", 0.5147, 0.1334, 0.928], ["Hf", 0.555, 0.1566, 0.8359], ["Si", 0.32, 0.6001, 0.5979], ["Si", 0.3798, 0.9314, 0.8322], ["O", 0.8005, 0.2368, 0.6038], ["O", 0.4776, 0.6047, 0.485], ["O", 0.1294, 0.6871, 0.882], ["O", 0.1444, 0.4202, 0.8324], ["O", 0.2651, 0.3165, 0.8903], ["Si", 0.8854, 0.5151, 0.6844], ["O", 0.7233, 0.8485, 0.6515], ["Si", 0.2158, 0.3094, 0.8445], ["Hf", 0.9173, 0.39, 0.9183], ["O", 0.6875, 0.1129, 0.8765], ["Hf", 0.8167, 0.4685, 0.5129], ["O", 0.3501, 0.3088, 0.7338], ["O", 0.8054, 0.1267, 0.7401], ["O", 0.2496, 0.4666, 0.6887], ["Hf", 0.5856, 0.5344, 0.7631], ["O", 0.7983, 0.748, 0.8589], ["O", 0.134, 0.1954, 0.8526], ["O", 0.7355, 0.604, 0.7954], ["Hf", 0.2891, 0.0329, 0.6392], ["O", 0.6665, 0.9659, 0.7625], ["O", 0.8663, 0.3495, 0.9755], ["O", 0.9613, 0.0016, 0.7197], ["O", 0.9445, 0.0961, 0.8053], ["O", 0.5931, 0.8071, 0.8972], ["Hf", 0.5452, 0.842, 0.7677], ["O", 0.9968, 0.2118, 0.6973], ["O", 0.0475, 0.2707, 0.6235], ["O", 0.3184, 0.5726, 0.859], ["Hf", 0.6298, 0.9298, 0.5216], ["Si", 0.4079, 0.3029, 0.7769], ["O", 0.3936, 0.8098, 0.855], ["O", 0.3023, 0.7036, 0.567], ["Si", 0.4575, 0.8053, 0.8971], ["O", 0.1584, 0.0837, 0.7678], ["O", 0.7235, 0.5954, 0.4856], ["Hf", 0.8068, 0.9049, 0.5999], ["Si", 0.4145, 0.0414, 0.939], ["O", 0.4062, 0.9101, 0.7857], ["O", 0.8609, 0.8054, 0.7658], ["Si", 0.931, 0.0051, 0.9318], ["Hf", 0.4234, 0.2923, 0.9169], ["O", 0.3699, 0.359, 0.468], ["Si", 0.1771, 0.7211, 0.746], ["O", 0.0704, 0.7811, 0.5581]]}, "structure_after_r2scan": {"lattice_angstrom": [[11.81, 0.0, 0.0], [0.0, 11.81, 0.0], [0.0, 0.0, 33.748]], "sites_fractional": [["In", 0.0001, 0.9641, 0.4392], ["In", 0.2763, 0.2425, 0.4401], ["In", 0.0267, 0.5193, 0.441], ["In", 0.2543, 0.7548, 0.4266], ["In", 0.4871, 0.9836, 0.4309], ["In", 0.7767, 0.2873, 0.4442], ["In", 0.4707, 0.4782, 0.4437], ["In", 0.7706, 0.7398, 0.4458], ["P", 0.1355, 0.3713, 0.399], ["P", 0.3841, 0.1262, 0.3894], ["P", 0.123, 0.8772, 0.386], ["P", 0.382, 0.6187, 0.3923], ["P", 0.6267, 0.381, 0.3983], ["P", 0.8772, 0.1223, 0.4045], ["P", 0.6341, 0.8616, 0.3959], ["P", 0.8814, 0.6218, 0.395], ["In", 0.002, 0.2505, 0.3546], ["In", 0.254, 0.006, 0.3479], ["In", 0.9944, 0.7457, 0.3483], ["In", 0.2486, 0.4968, 0.3508], ["In", 0.5102, 0.2582, 0.3503], ["In", 0.75, 0.0007, 0.3532], ["In", 0.5039, 0.7497, 0.3499], ["In", 0.7494, 0.5008, 0.3517], ["P", 0.125, 0.125, 0.3062], ["P", 0.375, 0.375, 0.3062], ["P", 0.125, 0.625, 0.3062], ["P", 0.375, 0.875, 0.3062], ["P", 0.625, 0.125, 0.3062], ["P", 0.875, 0.375, 0.3062], ["P", 0.625, 0.625, 0.3062], ["P", 0.875, 0.875, 0.3062], ["In", 0.0, 0.0, 0.2625], ["In", 0.25, 0.25, 0.2625], ["In", 0.0, 0.5, 0.2625], ["In", 0.25, 0.75, 0.2625], ["In", 0.5, 0.0, 0.2625], ["In", 0.75, 0.25, 0.2625], ["In", 0.5, 0.5, 0.2625], ["In", 0.75, 0.75, 0.2625], ["P", 0.125, 0.375, 0.2187], ["P", 0.375, 0.125, 0.2187], ["P", 0.125, 0.875, 0.2187], ["P", 0.375, 0.625, 0.2187], ["P", 0.625, 0.375, 0.2187], ["P", 0.875, 0.125, 0.2187], ["P", 0.625, 0.875, 0.2187], ["P", 0.875, 0.625, 0.2187], ["In", 0.0, 0.25, 0.175], ["In", 0.25, 0.0, 0.175], ["In", 0.0, 0.75, 0.175], ["In", 0.25, 0.5, 0.175], ["In", 0.5, 0.25, 0.175], ["In", 0.75, 0.0, 0.175], ["In", 0.5, 0.75, 0.175], ["In", 0.75, 0.5, 0.175], ["P", 0.125, 0.125, 0.1312], ["P", 0.375, 0.375, 0.1312], ["P", 0.125, 0.625, 0.1312], ["P", 0.375, 0.875, 0.1312], ["P", 0.625, 0.125, 0.1312], ["P", 0.875, 0.375, 0.1312], ["P", 0.625, 0.625, 0.1312], ["P", 0.875, 0.875, 0.1312], ["In", 1.0, 0.9986, 0.0869], ["In", 0.2367, 0.2657, 0.09], ["In", 0.9946, 0.5065, 0.0847], ["In", 0.2473, 0.7524, 0.0859], ["In", 0.5026, 0.9941, 0.0883], ["In", 0.7517, 0.2492, 0.0866], ["In", 0.4987, 0.5001, 0.0872], ["In", 0.7511, 0.747, 0.0864], ["P", 0.1164, 0.3769, 0.0399], ["P", 0.3724, 0.1359, 0.0571], ["P", 0.1207, 0.873, 0.0408], ["P", 0.3648, 0.6165, 0.0395], ["P", 0.6308, 0.3834, 0.0443], ["P", 0.8715, 0.1176, 0.0438], ["P", 0.6194, 0.8621, 0.0398], ["P", 0.8701, 0.6317, 0.0367], ["In", 0.9933, 0.2402, 0.998], ["In", 0.2392, 0.032, 0.0128], ["In", 0.9852, 0.7684, 0.9914], ["In", 0.2246, 0.5101, 0.9942], ["In", 0.4993, 0.2433, 0.0117], ["In", 0.7431, 0.9929, 0.9988], ["In", 0.5234, 0.7033, 0.0005], ["In", 0.7602, 0.4857, 0.9943], ["O", 0.0942, 0.0546, 0.6554], ["O", 0.204, 0.2245, 0.6703], ["O", 0.3838, 0.5, 0.5848], ["O", 0.5927, 0.2158, 0.6398], ["Hf", 0.8042, 0.1511, 0.8371], ["Hf", 0.1469, 0.5736, 0.8339], ["O", 0.3897, 0.0004, 0.9834], ["O", 0.7949, 0.0981, 0.6624], ["Hf", 0.6732, 0.1604, 0.9336], ["O", 0.9716, 0.4906, 0.6549], ["O", 0.6517, 0.8111, 0.4871], ["O", 0.3841, 0.3086, 0.9721], ["O", 0.9761, 0.6352, 0.8216], ["O", 0.7723, 0.4876, 0.9277], ["O", 0.3331, 0.9007, 0.4548], ["O", 0.2997, 0.9546, 0.5289], ["O", 0.1355, 0.8337, 0.7452], ["O", 0.8644, 0.5275, 0.725], ["O", 0.2454, 0.98, 0.8368], ["O", 0.5932, 0.5509, 0.565], ["O", 0.1326, 0.1312, 0.9782], ["O", 0.0422, 0.6377, 0.7348], ["Si", 0.4633, 0.2434, 0.6225], ["Hf", 0.1388, 0.1611, 0.9183], ["Hf", 0.605, 0.3906, 0.6835], ["O", 0.5996, 0.7625, 0.8147], ["Si", 0.289, 0.3272, 0.6863], ["O", 0.9614, 0.5916, 0.4978], ["Hf", 0.659, 0.6546, 0.6205], ["O", 0.5132, 0.708, 0.6426], ["O", 0.9102, 0.9301, 0.9731], ["Hf", 0.8932, 0.6374, 0.768], ["O", 0.0389, 0.0261, 0.9104], ["O", 0.3996, 0.6776, 0.9166], ["O", 0.226, 0.5408, 0.931], ["O", 0.4309, 0.4613, 0.9117], ["Si", 0.7056, 0.1387, 0.6274], ["O", 0.4817, 0.6605, 0.7539], ["O", 0.5737, 0.257, 0.7145], ["O", 0.6036, 0.5822, 0.967], ["O", 0.6588, 0.0178, 0.611], ["O", 0.1641, 0.5319, 0.6046], ["O", 0.561, 0.0284, 0.6914], ["Hf", 0.4158, 0.6583, 0.6917], ["O", 0.6766, 0.9742, 0.9374], ["Si", 0.0694, 0.8203, 0.6022], ["O", 0.762, 0.9632, 0.5438], ["O", 0.4852, 0.506, 0.7047], ["O", 0.3087, 0.6298, 0.6433], ["O", 0.8431, 0.2814, 0.8722], ["O", 0.4862, 0.8168, 0.7052], ["O", 0.6429, 0.1485, 0.9907], ["O", 0.9762, 0.7257, 0.9283], ["Hf", 0.6036, 0.1161, 0.7387], ["O", 0.0091, 0.509, 0.91], ["O", 0.2841, 0.2679, 0.8075], ["Hf", 0.6956, 0.9106, 0.8823], ["O", 0.7752, 0.6063, 0.658], ["O", 0.2054, 0.6532, 0.7879], ["O", 0.4049, 0.9182, 0.6212], ["Hf", 0.5467, 0.8971, 0.6562], ["O", 0.5569, 0.0435, 0.4821], ["O", 0.0835, 0.7325, 0.639], ["O", 0.3025, 0.112, 0.9204], ["O", 0.3779, 0.1416, 0.6152], ["O", 0.8635, 0.9048, 0.8976], ["O", 0.4068, 0.3224, 0.6583], ["Si", 0.2451, 0.972, 0.4849], ["Hf", 0.818, 0.9554, 0.7729], ["O", 0.0171, 0.8827, 0.8341], ["O", 0.7838, 0.3906, 0.6637], ["Hf", 0.6081, 0.4943, 0.9154], ["O", 0.949, 0.8879, 0.6071], ["O", 0.2738, 0.9777, 0.6913], ["O", 0.0991, 0.631, 0.9751], ["O", 0.2206, 0.0997, 0.4715], ["Hf", 0.8874, 0.3502, 0.614], ["Hf", 0.0921, 0.0305, 0.8199], ["O", 0.6784, 0.1826, 0.8007], ["O", 0.4984, 0.3236, 0.5848], ["O", 0.5784, 0.4842, 0.6312], ["Si", 0.3372, 0.5589, 0.9025], ["O", 0.4745, 0.2677, 0.8596], ["Si", 0.8741, 0.1012, 0.7015], ["Hf", 0.0362, 0.7413, 0.5004], ["Hf", 0.9542, 0.7642, 0.8672], ["O", 0.7215, 0.3503, 0.4971], ["O", 0.0379, 0.2844, 0.9347], ["O", 0.1227, 0.9033, 0.4837], ["O", 0.247, 0.667, 0.7101], ["O", 0.6742, 0.4494, 0.7314], ["O", 0.9124, 0.3964, 0.4631], ["O", 0.1414, 0.665, 0.4616], ["O", 0.7257, 0.7378, 0.5731], ["Hf", 0.3473, 0.8484, 0.5698], ["O", 0.4613, 0.3927, 0.7825], ["O", 0.1884, 0.9021, 0.603], ["O", 0.6206, 0.5726, 0.8627], ["Si", 0.0782, 0.6195, 0.926], ["Hf", 0.1337, 0.5794, 0.6607], ["O", 0.3962, 0.9048, 0.917], ["O", 0.8451, 0.1129, 0.9349], ["O", 0.4623, 0.1653, 0.7776], ["Si", 0.6808, 0.6663, 0.834], ["Si", 0.5124, 0.4605, 0.5894], ["O", 0.5067, 0.8235, 0.5474], ["O", 0.4723, 0.9933, 0.8442], ["O", 0.6012, 0.3212, 0.9255], ["Hf", 0.5958, 0.6699, 0.5195], ["O", 0.9157, 0.8263, 0.4685], ["O", 0.7629, 0.9686, 0.8289], ["Si", 0.071, 0.1906, 0.6599], ["O", 0.8685, 0.437, 0.5667], ["Hf", 0.1207, 0.9752, 0.7179], ["O", 0.5014, 0.1191, 0.9261], ["Hf", 0.5376, 0.1438, 0.8339], ["Si", 0.287, 0.5877, 0.5977], ["Si", 0.3632, 0.9189, 0.8288], ["O", 0.782, 0.2238, 0.6014], ["O", 0.4889, 0.6035, 0.4857], ["O", 0.1163, 0.6783, 0.8817], ["O", 0.1231, 0.4061, 0.8316], ["O", 0.2496, 0.3013, 0.888], ["Si", 0.8516, 0.5089, 0.6788], ["O", 0.6958, 0.8228, 0.6426], ["Si", 0.1954, 0.2951, 0.8431], ["Hf", 0.9053, 0.3795, 0.9165], ["O", 0.6708, 0.1004, 0.874], ["Hf", 0.8292, 0.4711, 0.5098], ["O", 0.3254, 0.2904, 0.7307], ["O", 0.7814, 0.1128, 0.737], ["O", 0.2199, 0.4419, 0.6836], ["Hf", 0.5615, 0.5146, 0.7641], ["O", 0.7806, 0.738, 0.8575], ["O", 0.1138, 0.1816, 0.8513], ["O", 0.7234, 0.5936, 0.7943], ["Hf", 0.2663, 0.026, 0.638], ["O", 0.6478, 0.9464, 0.7605], ["O", 0.862, 0.3469, 0.9746], ["O", 0.938, 0.9864, 0.7171], ["O", 0.9252, 0.0833, 0.8031], ["O", 0.5753, 0.7966, 0.8939], ["Hf", 0.5255, 0.8231, 0.7656], ["O", 0.974, 0.1973, 0.6952], ["O", 0.0268, 0.2579, 0.622], ["O", 0.3, 0.5554, 0.8574], ["Hf", 0.6139, 0.9393, 0.5202], ["Si", 0.3827, 0.2827, 0.7741], ["O", 0.375, 0.7974, 0.8517], ["O", 0.2957, 0.6933, 0.5672], ["Si", 0.4395, 0.7935, 0.8939], ["O", 0.1348, 0.0628, 0.765], ["O", 0.732, 0.6054, 0.492], ["Hf", 0.7861, 0.8871, 0.5948], ["Si", 0.4013, 0.0273, 0.9376], ["O", 0.3872, 0.8954, 0.7822], ["O", 0.8492, 0.795, 0.7637], ["Si", 0.9169, 0.9948, 0.9301], ["Hf", 0.409, 0.2789, 0.9153], ["O", 0.3686, 0.3611, 0.467], ["Si", 0.1603, 0.6993, 0.746], ["O", 0.0648, 0.7673, 0.5576]]}, "definitions": "The barrier for holes is the channel's valence edge less the insulator's, and that for electrons is the insulator's conduction edge less the channel's. By our own rule, the glass's valence edge passes over one filled level for every 20 anions, which in oxides usually puts it 0.2 to 0.7 eV under the highest, and with nitrogen can put it further. Its conduction edge passes over up to as many empty levels that are spread over fewer than ten atoms.", "run_times": ["r²SCAN and HSE06 on the channel's crystal in our DFT code (8 atoms): 28 s on 16 vCPUs (AMD EPYC).", "melt, quench and vibrations of the glass with PET-MAD, 6 runs (105 atoms): 1,187 to 1,259 s each on 4 vCPUs (Intel Xeon).", "r²SCAN relaxation of the glass in our DFT code, 6 runs (105 atoms): 178 to 429 s each on 16 vCPUs (AMD EPYC, Intel Xeon).", "levels of the glass in our DFT code, once with HSE06 and twice with dielectric-dependent PBE0, 6 runs (105 atoms): 356 to 573 s each on 16 vCPUs (AMD EPYC, Intel Xeon).", "melt and quench of the insulator on the channel with PET-MAD, 10 runs (250 atoms): 572 to 1,605 s each on 16 vCPUs (AMD EPYC, Intel Xeon).", "r²SCAN relaxation of the stack in our DFT code, 10 runs (250 atoms): 247 to 760 s each on 16 vCPUs (AMD EPYC, Intel Xeon)."]}